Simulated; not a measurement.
{"formula": "NaVF4", "space_group": "P2_1/c", "property": "refractive index and optical absorption", "method": {"name": "r²SCAN+U by independent particles, moved to HSE06's gap, without excitons, local fields, phonons or spin–orbit coupling", "program": "dft", "known_error": "We have no test on magnets, and in our tests on 54 other crystals with direct gaps over 1.2 eV, it missed the refractive index measured below the gap by 3% on average."}, "notes": ["The onsets share the error of HSE06's gap. In our tests on 44 magnetic insulators of 3d metals, HSE06 missed the measured gap, mostly an edge of absorption, by 0.7 eV on average, and was usually too wide.", "Coordinates of k are in the reciprocal axes of the conventional cell.", "The remaining notes are on the crystal's structure and ground state.", "In our tests on five chlorides and bromides, the gap in r²SCAN with a U was up to 1.5 eV too narrow. We have tested no fluoride, whose gap may be several eV too narrow.", "r²SCAN+U can choose the wrong magnetic order, or give one to a crystal that really has none."], "caution": "Some of these results are doubtful; see the notes after them.", "values": {"refractive_index_at_long_wavelengths": 1.48, "electronic_permittivity": 2.18, "refractive_index_at_589_nm": 1.49, "refractive_index_at_589_nm_by_polarisation": {"at 4° from c": 1.45, "nearly perpendicular to the bc plane": 1.51, "along b": 1.52}, "birefringence_at_long_wavelengths": 0.06, "birefringence_at_589_nm": 0.068, "abbe_number": 42, "onset_of_direct_absorption_at_1_per_μm_eV": 3.48, "onset_above_band_gap_eV": 0.03, "onset_of_direct_absorption_at_10_per_μm_eV": 6.48, "direct_absorption_at_589_nm_per_μm": 0, "efficiency_of_an_ideal_solar_cell_0.5_μm_thick_by_direct_absorption_percent": 1.2}, "structure": {"cell": {"a": 7.833, "b": 5.286, "c": 7.55, "beta": 100.89}, "sites": [["Na", "4e", 0.1418, 0.2162, 0.3837], ["V", "4e", 0.3281, 0.7421, 0.1978], ["F", "4e", 0.1251, 0.5457, 0.1888], ["F", "4e", 0.1935, 0.0247, 0.1178], ["F", "4e", 0.3271, 0.6275, 0.9464], ["F", "4e", 0.4569, 0.0665, 0.7967]], "relaxed_in": "r²SCAN+U (U = 1 eV on V)", "starting_structure": "a calculated one from the Materials Project"}, "ground_state": {"method": "r²SCAN+U", "program": "dft", "energy_above_hull_meV_per_atom": 0, "magnetic_order": "antiferromagnetic"}, "notes_on_the_results": {"notes": ["Every transition is moved up by 1.79 eV, which makes the least direct gap 3.46 eV, as in HSE06. That is also its band gap, to within 0.02 eV.", "The transition across r²SCAN+U's least direct gap, at the zone-boundary point k = (0, 0, 0.5), is forbidden or nearly so: its Kane energy 2|p|²/m is under 0.01 eV. No transition at that point up to 3.0 eV higher has a mean Kane energy of 1 eV.", "Some polarisation reaches 1 per μm at 3.46 eV, but from 4.10 to 5.24 eV none does, and only at 6.12 eV do they all.", "Up to 10 eV, the mean ε₂, smoothed, has peaks of 0.32 at 3.8 eV, 0.30 at 6.5 eV and 0.78 at 7.4 eV.", "The shift exceeds the gap that it corrects, so the strength of the absorption near the edge is uncertain. Where that absorption is strong, the index is uncertain too, even at long wavelengths. In a magnet one shift for all transitions is crude, and those within an ion's own shell, which colour many such crystals, are missing.", "A weaker band lies below the main absorption, and the onset at 1 per μm may be either's."]}, "run_times": {"this_property": ["HSE06 single point with band energies (24 atoms, 24 k-points, bands at 2 k-points, spin-polarised): 12 min on 16 vCPUs (Intel Xeon).", "r²SCAN+U single point with independent-particle optics, 2 runs (24 atoms, 120 k-points, spin-polarised): 2.1 min (1 k-point for the optics, 54 empty bands) and 24 min (88 empty bands) on 16 vCPUs.", "Together these used 10 vCPU-hours."]}}